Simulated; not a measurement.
{"formula": "CuAu5Bi", "space_group": "P4/mmm", "property": "orbital make-up of the electronic states", "method": {"name": "r²SCAN, with Löwdin's projections of the states", "program": "our DFT code", "known_error": "In our tests on 61 crystals, our DFT code and VASP agreed within 0.05 eV on a centre and 1 point on a share nine times in ten, but another choice of orbitals often changes a share by 10 to 60% of itself, and typically moves a centre by 0.1 eV, or by 0.3 for an early metal's d and 0.7 for a metal's p."}, "notes": ["Our DFT code projects the states on free atoms' orbitals, made orthogonal by Löwdin's method, and our own script averages over energy, so counts and shares are approximate.", "A shell's centre is the mean energy of the middle 80% of its filled states, over all its element's atoms, and its marks are the means around their 10% and 90% points. Its count includes its share of the bonds, so a formally empty shell has one too.", "Energies are from the Fermi level, and states are counted down to −12 eV, or −17 for Bi 6s and Bi 6p. A shell may have gaps between its marks, so its centre is a mean and needn't be a level. Weight in a distant band can pull a mark far out, and the centre too.", "Densities of states are of both spins, and are converged to about 5%, except beside narrow peaks and in dips. Those at the Fermi level are averaged over about 0.1 eV, so beside a steep edge they take in its tail.", "These states are calculated without spin–orbit coupling, which would split Au 5d and Bi 6p."], "caution": "Some of these results are doubtful; see the notes after them.", "values": {"filled_shells": {"Cu 3d": {"electrons_per_atom": 9.8, "centre_eV": -2.26, "lower_mark_eV": -4.0, "upper_mark_eV": -1.7}, "Au 5d": {"electrons_per_atom": 9.7, "centre_eV": -4.51, "lower_mark_eV": -6.3, "upper_mark_eV": -2.5}, "Bi 6s": {"electrons_per_atom": 1.9, "centre_eV": -11.01, "lower_mark_eV": -12.1, "upper_mark_eV": -4.1}, "Bi 6p": {"electrons_per_atom": 3.2, "centre_eV": -3.28, "lower_mark_eV": -6.5, "upper_mark_eV": -0.5}}, "states_at_the_fermi_level_per_eV_per_atom": 0.39, "mean_states_per_eV_per_atom_in_ranges_from_the_fermi_level": {"−1.5 to 0 eV": 0.38, "−0.3 to 0 eV": 0.41, "0 to 0.3 eV": 0.35, "0 to 1.5 eV": 0.32}, "shares_at_the_fermi_level_percent": {"Bi 6p": 27, "Au 5d": 20, "Cu 3d": 4, "Bi 6s": 1, "the rest": 47}, "states_at_the_fermi_level_per_eV_per_atom_of_its_element": {"Cu 3d": 0.11, "Au 5d": 0.11, "Bi 6s": 0.031, "Bi 6p": 0.76}}, "structure": {"cell": {"a": 3.978, "c": 8.659}, "sites": [["Cu", "1a", 0, 0, 0], ["Au", "1c", 0.5, 0.5, 0], ["Au", "4i", 0, 0.5, 0.2349], ["Bi", "1d", 0.5, 0.5, 0.5]], "relaxed_in": "r²SCAN", "starting_structure": "a calculated one from the Alexandria database"}, "ground_state": {"method": "r²SCAN", "program": "our DFT code", "energy_above_hull_meV_per_atom": 70, "magnetic_order": "none"}, "notes_on_the_results": {"notes": ["Within 1.5 eV of the Fermi level the density of states, per eV and atom and averaged over about 0.1 eV, is highest (0.52) at the lower end of that range. Within 1.5 eV of the Fermi level it is lowest (0.28) at −0.65 eV.", "The rest of the states lies in shells that aren't named, such as most elements' outer s, or in no orbital, as between the atoms. At the Fermi level it is so large that the named shells are a poor description. Most metals' empty p shells aren't projected on, so their neighbours' counts and shares take in part of that weight."]}, "run_times": {"this_property": ["Our DFT code, r²SCAN single point with density of states (7 atoms, 324 k-points, 2,312-point k-mesh for the density of states): 39 s on 4 vCPUs (AMD EPYC)."]}}